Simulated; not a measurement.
{"formula": "Ti2Mn2RhIrGa2", "space_group": "P-4m2", "property": "electric field gradients and quadrupole couplings", "method": {"name": "r²SCAN", "program": "dft", "known_error": "These runs use the DFT code's usual PAW data, as the ground state did."}, "notes": ["The gradients are for atoms at rest. Vzz is the tensor's principal value of largest size. A coupling is the size of eQVzz/h, for the isotope's tabulated quadrupole moment Q (Stone, IAEA, INDC(NDS)-0833, 2021). A site's number counts its element's sites in the structure's order.", "Spin–orbit coupling is left out, which can move the gradients at and beside Ir. In our tests it moved some heavy elements' by next to nothing, and Bi's in Bi₂Se₃ by over half.", "The gradients are those of the magnetic state, whose order, uneven filling of the orbitals or slight distortion can give a site a gradient or an asymmetry that the structure's symmetry forbids. Where it makes a site's atoms differ, the largest is given. An NQR line leaves out the hyperfine field of that order, which would split it.", "The remaining notes are on the crystal's structure and ground state.", "r²SCAN can choose the wrong magnetic order, or give one to a crystal that really has none."], "caution": "The crystal's structure or ground state is in some doubt; see the notes after the results.", "values": {"sites": {"Ti": {"Vzz_1e21_V_per_m2": 1.15, "asymmetry": 0.08, "isotope": "49Ti", "quadrupole_coupling_size_MHz": 6.89, "highest_NQR_line_MHz": 1.48}, "Mn1": {"Vzz_1e21_V_per_m2": -0.4, "asymmetry": 0.0, "isotope": "55Mn", "quadrupole_coupling_size_MHz": 3.2, "highest_NQR_line_MHz": 0.96}, "Mn2": {"Vzz_1e21_V_per_m2": -0.55, "asymmetry": 0.0, "isotope": "55Mn", "quadrupole_coupling_size_MHz": 4.38, "highest_NQR_line_MHz": 1.31}, "Rh": {"Vzz_1e21_V_per_m2": 0.56, "asymmetry": 0.0}, "Ir": {"Vzz_1e21_V_per_m2": -1.25, "asymmetry": 0.0, "Vzz_axis": "along c (towards a neighbouring Mn)", "isotope": "191Ir", "quadrupole_coupling_size_MHz": 24.6, "highest_NQR_line_MHz": 12.3}, "Ga": {"Vzz_1e21_V_per_m2": -1.57, "asymmetry": 0.17, "isotope": "69Ga", "quadrupole_coupling_size_MHz": 6.48, "highest_NQR_line_MHz": 3.26}}}, "structure": {"cell": {"a": 4.432, "c": 5.847}, "sites": [["Ti", "2g", 0, 0.5, 0.2503], ["Mn", "1a", 0, 0, 0], ["Mn", "1c", 0.5, 0.5, 0.5], ["Rh", "1b", 0.5, 0.5, 0], ["Ir", "1d", 0, 0, 0.5], ["Ga", "2g", 0, 0.5, 0.7524]], "relaxed_in": "r²SCAN", "starting_structure": "a calculated one from the Open Quantum Materials Database"}, "ground_state": {"method": "r²SCAN", "program": "dft", "energy_above_hull_meV_per_atom": 44, "magnetic_order": "antiferromagnetic"}, "notes_on_the_results": {"notes": ["By Löwdin's projections in the DFT code, Ir's d orbitals hold 8.03 electrons, and dxy + dx²−y² − (dxz + dyz)/2 − dz² is +0.02, with z along the axis of Vzz. These counts move charge from anions to cations, so they compare only between sites with like neighbours, and to about 0.03 electron. A positive imbalance makes Vzz more positive, but uneven p orbitals, which aren't counted, often outweigh it.", "The gradient at Ir is less sure than the known error says.", "The remaining notes are on the crystal's structure and ground state.", "Calculated moments can open a gap as narrow as this crystal's in one that is really a metal, as r²SCAN's do in TaSe₂, though a real gap may also be wider."]}, "run_times": {"this_property": ["r²SCAN single point with electric field gradients (16 atoms, 400 k-points, spin-polarised): 3.7 min on 4 vCPUs (Intel Xeon).", "r²SCAN single point (16 atoms, 400 k-points, spin-polarised): 60 s on 16 vCPUs (AMD EPYC).", "Together these used 31 vCPU-minutes."]}}